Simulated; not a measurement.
{"step": "AlCl* + H* → Al* + HCl*", "face": "D0₂₃-ZrAl₃(110)", "about": "Part of a network of reactions for the thermal atomic layer deposition of ZrAl3 on itself. The slab was cut from the crystal at rev-vdW-DF2's lattice (a = 4.007, c = 17.296 Å), and is 8.6 Å thick, with its lowest 57% of atoms held and Al outermost. In rev-vdW-DF2 it had the lowest surface energy of 26 endings of 5 low-index faces that aren't polar, each in its smallest cell, at chemical potentials midway between those of the film's equilibria with its two neighbouring solids. In rev-vdW-DF2's tests of this slab with Cl, CO and an adatom, a finer k-mesh than the energies' moved an energy of adsorption by up to 0.03 eV (1.9%), a wider cell (where the site was the same) by 0.01 eV (0.7%), and more held layers by 0.05 eV (3.6%), where the percentages are of those energies' mean size. The film is taken to be this form of the crystal, though it may grow in another, or be amorphous.", "method": "Plane-wave PAW DFT in our DFT code. rev-vdW-DF2 made the structures and vibrations, from starts that learned potentials proposed, and r²SCAN+rVV10, optB88-vdW and RPBE are single points on those structures. optB88-vdW is close kin to rev-vdW-DF2, so their agreement shows little, and RPBE has no dispersion, so it binds large fragments too weakly. A star marks what is adsorbed. Each fragment is alone in its cell on a clean face, where a film that grows is crowded and rough. Energies are electronic, with no zero-point energy unless they say so. The slab is Al66Zr18, with its lowest 48 atoms held, in a cell of 1.47 nm² by 25 Å, with a dipole correction. Its k-mesh is 2×2 shifted for structures and 3×3 shifted for energies, which are extrapolated from a Gaussian smearing of 0.2 eV. Each energy had a search for lower electronic states. rev-vdW-DF2's also tested for a magnet, and the other methods have spin only where it found one. Wavenumbers are with the slab held still, so by the reduced mass the stretch of a bond to one of its atoms is too low, by up to about half where that atom is much the lighter. Reactants and products are each at their lowest found, and apart, from runs that aren't among those timed here. Atoms count as bonded within 1.22 times the sum of their covalent radii plus 0.1 Å, and hollows of different stacking aren't told apart.", "search": "The learned potential PET-MAD began 36 scans and 80 guesses with the bonds half made, and refined the lowest, which it also tried at 24 other places. Another learned potential climbed from 32 copies of the lowest tops. DFT tried 2 of the lowest paths, and a lower one may exist. Moves between sites and conformers are taken to be faster than the step. One calculator jumped between all these structures, which is the likely cause of any warning on its trajectory's energy.", "known_errors": ["Against 15 barriers of small molecules on Ru, Rh, Ir and NiAl, derived from measurements (three are those of functionals that match molecular beams, one of them RPBE), the mean absolute error was 0.41 eV (46% of the mean size) in rev-vdW-DF2, 0.50 (55%) in r²SCAN+rVV10, 0.35 (39%) in optB88-vdW and 0.16 (18%) in RPBE. On average rev-vdW-DF2 put the 7 from the gas 0.56 eV (77%) too low, the 5 splittings on the surface 0.29 eV (31%) too low and the 3 recombinations 0.28 eV (22%) too high. In rev-vdW-DF2, 29 differences between them of over 0.2 eV (0.87 on average) were 58% off, and 86% had the right sign. So rev-vdW-DF2 missed our pass mark (0.2 eV and 25%, with differences under 50% off and 85% right in sign). RPBE met it. Trends between faces are barely tested. No measured case had a halogen, a precursor or a large ligand, or was on Mo or a silicide.", "In all 26 whole reactions that were checked against tabulated enthalpies (of metal halides, carbonyls and RuO₄), all four methods put the way from the gaseous precursor to the film too far uphill, by a mean 1.6 to 1.9 eV a molecule (47% to 57% of the mean size). Their spread doesn't show this error, and how it's shared among the steps is unknown.", "A random 162 steps were searched again on PET-MAD alone, about three times as hard and from another seed. In rev-vdW-DF2 its top was over 0.1 eV lower (about 14% of a typical barrier) in 24, and that much higher in 11. Only 10 of the lower ones were converged saddles that lead to the products, and those were at most 0.5 eV lower.", "As a test of the program alone, VASP made r²SCAN+rVV10 single points on the same structures for 1099 steps of smaller fragments without spin. Its barriers differed from our DFT code's by a mean 0.004 eV (0.6% of their mean size), and by at most 0.03."], "outcome": "On the lowest proposed path DFT couldn't converge this step's saddle, so the barrier is only an estimate, which may be too high or too low. The top is no stationary point: DFT relaxed it with its reacting coordinates held where PET-MAD's path was highest, and with springs on any other bond within the adsorbate that was about to part. ", "reaction_energy_eV": {"rev-vdW-DF2": 1.5, "r²SCAN+rVV10": 1.69, "optB88-vdW": 1.55, "RPBE": 1.42, "range": "0.27 eV, 18% of their mean size (0.19 eV without RPBE)", "signs": "agree"}, "in_rev-vdW-DF2": {"apart": {"AlCl*": "Al to 5 Al", "H*": "H to 2 Al", "Al*": "Al to 5 Al", "HCl*": "no bond to the slab"}, "at_the_top": {"bonds_to_the_slab_Å": {"Al1–Al(s)": [2.67, 2.79, 2.83, 2.84, 2.99]}, "own_bonds_Å": {"Al1–Cl2": 2.82, "Cl2–H3": 1.58}, "bader_charge_e": -0.41, "bader_charges_e": {"Al1": 0.19, "Cl2": -0.54, "H3": -0.06}, "work_function_eV": {"clean": 4.21, "with_it": 4.51}, "largest_move_of_a_slab_atom_Å": 0.4, "wavenumbers_cm-1": "861i 38 48 90 171 194 233 433 585", "structure_Å": "Al1 0.00 0.00 1.14; Cl2 1.90 1.55 2.54; H3 2.42 1.50 1.05; Al(s) -0.14 -0.18 -1.52; Al(s) 0.37 -2.59 0.06; Al(s) 2.45 -0.68 0.00; Al(s) -0.72 2.37 -0.23; Al(s) -2.64 0.34 -0.21"}}, "run_times": ["a search for a fragment's poses with the learned potential PET-MAD (86 atoms): 128 s on 16 vCPUs (AMD EPYC).", "a search for a step's saddles with the learned potential PET-MAD (87 atoms): 3,301 s on 16 vCPUs (AMD EPYC).", "rev-vdW-DF2 search for a saddle and its ends in our DFT code, with the learned potential PET-MAD choosing the steps, 2 runs (87 atoms): 851 to 1,021 s each on 16 vCPUs (AMD EPYC, Intel Xeon).", "rev-vdW-DF2 relaxation of a slab in our DFT code (84 atoms): 34 s on 16 vCPUs (Intel Xeon).", "rev-vdW-DF2 single point on a slab in our DFT code, with a search for lower electronic states, 3 runs (84 to 87 atoms): 63 to 518 s each on 16 vCPUs (AMD EPYC, Intel Xeon).", "r²SCAN+rVV10 single point on a slab in our DFT code, with a search for lower electronic states, 2 runs (84 to 87 atoms): 92 to 99 s each on 16 vCPUs (AMD EPYC).", "optB88-vdW single point on a slab in our DFT code, with a search for lower electronic states, 2 runs (84 to 87 atoms): 56 to 76 s each on 16 vCPUs (AMD EPYC, Intel Xeon).", "RPBE single point on a slab in our DFT code, with a search for lower electronic states, 2 runs (84 to 87 atoms): 31 to 51 s each on 16 vCPUs (AMD EPYC, Intel Xeon).", "searches for saddles and their ends with a learned potential, and not DFT (87 atoms): 18 s on one shared H100.", "rev-vdW-DF2 force constants of an adsorbate by finite differences in our DFT code (87 atoms): 261 s on 16 vCPUs (Intel Xeon)."]}